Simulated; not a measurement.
{"formula": "SrScAs", "space_group": "I4/mmm", "property": "electric field gradients and quadrupole couplings", "method": {"name": "r²SCAN+rVV10", "program": "dft", "known_error": "In our tests on 74 crystals, none a known magnet or with a U, 83 quadrupole couplings lay typically 10% from the measured ones, but small ones can be far off, and in four salts with nearly degenerate d orbitals Fe's Mössbauer splittings were mostly 1.6 to 3 times too large."}, "notes": ["The gradients are for atoms at rest. Vzz is the tensor's principal value of largest size. A coupling is the size of eQVzz/h, for the isotope's tabulated quadrupole moment Q (Stone, IAEA, INDC(NDS)-0833, 2021).", "The gradients are those of the magnetic state, whose order, uneven filling of the orbitals or slight distortion can give a site a gradient or an asymmetry that the structure's symmetry forbids. Where it makes a site's atoms differ, the largest is given. An NQR line leaves out the hyperfine field of that order, which would split it.", "The remaining notes are on the crystal's structure and ground state.", "r²SCAN+rVV10 can give a metal moments that are too large, or that the real one lacks, and can choose the wrong order."], "caution": "Some of these results are doubtful; see the notes after them.", "values": {"sites": {"Sr": {"Vzz_1e21_V_per_m2": -2.04, "asymmetry": 0.0, "isotope": "87Sr", "quadrupole_coupling_size_MHz": 15.0, "highest_NQR_line_MHz": 2.5}, "Sc": {"Vzz_1e21_V_per_m2": -3.62, "asymmetry": 0.8, "isotope": "45Sc", "quadrupole_coupling_size_MHz": 19.3, "highest_NQR_line_MHz": 3.85}, "As": {"Vzz_1e21_V_per_m2": -0.15, "asymmetry": 0.0, "Vzz_axis": "along c", "isotope": "75As", "quadrupole_coupling_size_MHz": 1.1, "highest_NQR_line_MHz": 0.551}}}, "structure": {"cell": {"a": 4.414, "c": 15.978}, "sites": [["Sr", "4e", 0, 0, 0.1749], ["Sc", "4c", 0, 0.5, 0], ["As", "4e", 0, 0, 0.3803]], "relaxed_in": "r²SCAN+rVV10", "starting_structure": "a calculated one from the Alexandria database"}, "ground_state": {"method": "r²SCAN+rVV10", "program": "dft", "energy_above_hull_meV_per_atom": 40, "magnetic_order": "ferromagnetic"}, "notes_on_the_results": {"notes": ["At As, a coarser mesh of k-points changes the gradient by 5%.", "By Löwdin's projections, As's p orbital along the axis of Vzz holds 1.38 electrons, and the two across it 1.37 each on average. These counts move charge from anions to cations, so they compare only between sites with like neighbours, and to about 0.03 electron. In our tests an imbalance of under 0.2 electron followed the gradient poorly.", "At Sr and Sc, a coarser mesh of k-points may change the gradient by up to a quarter, or by 0.04 × 10²¹ V/m² where it is small."]}, "run_times": {"this_property": ["r²SCAN+rVV10 single point with electric field gradients, 2 runs (6 atoms, spin-polarised): 21 s (1,200 k-points) and 38 s (2,700 k-points) on 16 vCPUs (AMD EPYC).", "r²SCAN+rVV10 single point (6 atoms, 576 k-points, spin-polarised): 42 s on 4 vCPUs (AMD EPYC).", "Together these used 19 vCPU-minutes."]}}